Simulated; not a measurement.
{"formula": "KSrNpCl6", "space_group": "P-31c", "property": "Mössbauer parameters", "of": {"nucleus": "237Np"}, "method": {"name": "r²SCAN", "program": "dft", "known_error": "In our tests its isomer shifts missed 6 measured ones by 6 mm/s on average, of a range of 92."}, "notes": ["The parameters are for atoms at rest. They are calculated with harder PAW data than usual. Velocities are for the γ ray of 59.54 keV. They are calculated without the U, on the structure and in the magnetic order that r²SCAN+U gave. The coupling is eQVzz, for the ground level's tabulated quadrupole moment Q of +3886 mb (Stone, IAEA, INDC(NDS)-0833, 2021).", "The isomer shift is against NpAl₂, from the density at the nucleus by a straight line that is fitted to the measured shifts of 6 sites. So few sites, of which only one is in a metal, make the known error itself unsure. The one of Np(VI) was missed by 16 mm/s when it was left out of the fit. We haven't compared this nucleus's calculated couplings with measured ones.", "Spin–orbit coupling is left out, which can move the gradients at and beside Np. In our tests it moved some heavy elements' by next to nothing, and Bi's in Bi₂Se₃ by over half.", "The gradients are those of the magnetic state, whose order, uneven filling of the orbitals or slight distortion can give a site a gradient or an asymmetry that the structure's symmetry forbids.", "The remaining notes are on the crystal's structure and ground state.", "The ground state's moments on neptunium are the spins alone, without the orbital moments that spin–orbit coupling brings. The real moments on neptunium, and their order, may be quite different, or they may vanish.", "With spin–orbit coupling a gap in r²SCAN+U is usually too narrow, so it needn't be nearer the real one than the gap without.", "r²SCAN+U can choose the wrong magnetic order, or give one to a crystal that really has none."], "caution": "The crystal's structure or ground state is in some doubt; see the notes after the results.", "structure": {"cell": {"a": 7.483, "c": 12.737}, "sites": [["K", "2b", 0, 0, 0], ["Sr", "2c", "1/3", "2/3", 0.25], ["Np", "2d", "2/3", "1/3", 0.25], ["Cl", "12i", 0.0131, 0.365, 0.633]], "relaxed_in": "r²SCAN+U (U = 1 eV on Np)", "starting_structure": "a calculated one from the Alexandria database"}, "values": {"sites": {"Np": {"isomer_shift_mm_per_s": 30, "quadrupole_coupling_mm_per_s": null}}}, "ground_state": {"method": "r²SCAN+U", "program": "dft", "energy_above_hull_meV_per_atom": 63, "magnetic_order": "ferromagnetic", "kind_of_order_is_decided_in_this_method": false}, "notes_on_the_results": {"notes": ["At Np the calculation gives a quadrupole coupling eQVzz of +29.70 mm/s, from Vzz = +15.2 along c and η = 0, with Vzz in 10²¹ V/m².", "No quadrupole coupling is given as a value, since the f shell may be partly filled, and this calculation can't be relied on for which of its orbitals are filled.", "No hyperfine field is given, since at Np it usually comes mostly from the 5f electrons' orbital moment, which needs spin–orbit coupling.", "The remaining notes are on the crystal's structure and ground state.", "The magnetic order is undecided, since the lowest states are too close to rank with confidence. The spins lie 7.5 Å or more apart and hardly couple, so they would be paramagnetic at all but the lowest temperatures.", "The electrons with a U may settle in several states, and this is the lowest that a search found in this cell."]}, "run_times": {"this_property": ["r²SCAN single point (18 atoms, 18 k-points, spin-polarised): 2.0 min on 4 vCPUs (Intel Xeon).", "r²SCAN single point (18 atoms, 75 k-points, spin-polarised): 36 s on 16 vCPUs (Intel Xeon).", "r²SCAN single point with electric field gradients (18 atoms, 75 k-points, spin-polarised, 800 eV cutoff): 89 s on 16 vCPUs (Intel Xeon).", "Together these used 41 vCPU-minutes."]}}